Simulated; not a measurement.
{"formula": "LaPd6Sn4", "space_group": "P-6m2", "property": "relaxed structure and formation energy", "method": {"name": "r²SCAN", "program": "dft", "known_error": "On alloys and other crystals with few anions or none in our tests, it missed measured formation enthalpies by 0.05 eV per atom and volumes by 1.5% on average. Its competing phases and elements may have used any of our builds. Put on one zero, their energies agreed within 0.13 meV per atom in nine of ten, but about one magnetic run in fifty ended in another state."}, "notes": ["A learned potential took the relaxation's first steps, and DFT finished it. No distortion of lower symmetry was looked for, except any that an order of spins or orbitals brings, so the crystal may be unstable against one.", "The values with spin–orbit coupling rest on a further run, with no atom moved. All the others leave it out.", "The hull is built from a list of measured and predicted phases of these elements, in the same method. Most of those were relaxed by a learned potential and then loosely by DFT, which in a few left the potential's cell as it was.", "In our tests the cohesive energies of 22 transition metals missed by 0.4 eV per atom on average, and a compound carries its elements' errors in proportion.", "The states at the Fermi level are averaged over about 0.1 eV.", "A label such as Pd1 counts that element's sites, in the structure's order.", "The formation energy is relative to double hcp La, fcc Pd (ferromagnetic in r²SCAN, unlike the real metal; the moments lower that metal by about 10 meV per Pd atom) and grey Sn.", "Our list of phases has no other structure of this formula, so none was compared.", "r²SCAN puts grey tin, the reference for Sn, about 0.1 eV per atom too far below white tin, the metal (against the real difference in Mehl et al., arXiv:2010.07168). So a metal's formation energy can be about 0.1 eV too high for each Sn atom, as our fit to measured intermetallics also finds, with a wide scatter. That changes its energy above the hull only where elemental Sn is a competing phase."], "structure": {"cell": {"a": 7.632, "c": 4.26}, "sites": [["La", "1a", 0, 0, 0], ["Pd", "3j", 0.5375, 0.4625, 0], ["Pd", "3k", 0.2038, 0.7962, 0.5], ["Sn", "1c", "1/3", "2/3", 0], ["Sn", "3k", 0.8058, 0.1942, 0.5]], "relaxed_in": "r²SCAN", "before_relaxation": {"source": "a calculated one from the Alexandria database", "space_group": "P-6m2", "cell": {"a": 7.696, "c": 4.278}, "sites": [["La", "1a", 0, 0, 0], ["Pd", "3j", 0.5376, 0.4624, 0], ["Pd", "3k", 0.2036, 0.7964, 0.5], ["Sn", "1c", "1/3", "2/3", 0], ["Sn", "3k", 0.8061, 0.1939, 0.5]]}}, "values": {"formation_energy_eV_per_atom": -0.665, "energy_above_hull_meV_per_atom": 15, "cohesive_energy_eV_per_atom": 4.44, "band_gap_eV": 0.0, "states_at_fermi_level_per_eV_per_atom": 0.52, "unenhanced_sommerfeld_coefficient_mJ_per_K2_per_mol_of_atoms": 1.22, "density_g_per_cm3": 9.68, "volume_Å3_per_atom": 19.53, "magnetic_order": "none", "formation_energy_with_spin_orbit_eV_per_atom": -0.66, "band_gap_with_spin_orbit_eV": 0.0, "states_at_fermi_level_with_spin_orbit_per_eV_per_atom": 0.51, "dimensions_of_bonding": 3, "is_polar": false, "nearest_neighbours_Å": {"Pd–Sn": 2.63, "La–Sn": 3.34}, "neighbours": {"La": "6 Sn at 3.34 Å and 12 Pd (6 at 3.43 and 6 at 3.85 Å)", "Pd1": "5 Sn (1 at 2.70 and 4 at 2.77 Å), 6 Pd (2 at 2.96 and 4 at 3.18 Å) and 2 La at 3.85 Å", "Pd2": "4 Sn (2 at 2.63 and 2 at 2.73 Å), 6 Pd (2 at 2.97 and 4 at 3.18 Å) and 2 La at 3.43 Å", "Sn1": "9 Pd (3 at 2.70 and 6 at 2.73 Å)", "Sn2": "6 Pd (2 at 2.63 and 4 at 2.77 Å), 2 Sn at 3.19 Å and 2 La at 3.34 Å"}, "lowest_mixture_of_other_formulas": [{"formula": "Pd5Sn3", "space_group": "C2/c", "share_of_atoms": 0.485, "formation_energy_eV_per_atom": -0.523, "structure_is_by_analogy": true}, {"formula": "LaPd3Sn2", "space_group": "Pnma", "share_of_atoms": 0.364, "formation_energy_eV_per_atom": -0.813, "structure_is_by_analogy": true}, {"formula": "LaPd2Sn2", "space_group": "P4/nmm", "share_of_atoms": 0.151, "formation_energy_eV_per_atom": -0.861, "structure_is_by_analogy": true}], "energy_above_that_mixture_meV_per_atom": 15}, "notes_on_the_results": {"notes": ["The relaxed crystal is itself among the listed phases, one from Alexandria.", "No lower state came from starting with parallel spins."]}, "run_times": {"relaxation_and_ground_state": ["The learned potential PET-MAD, first guess at the structure, which DFT may not use (11 atoms): 12 s on 4 vCPUs (Intel Xeon).", "r²SCAN single point, 5 runs (11 atoms): from 15 s (200 k-points, light settings) to 35 s (588 k-points) on 4 vCPUs (AMD EPYC), summing to 2.0 min.", "r²SCAN relaxation (11 atoms, 225 k-points, 5 steps): 15 s on 16 vCPUs (AMD EPYC).", "r²SCAN single point with band energies (11 atoms, 225 k-points, bands at 120 k-points): 16 s on 16 vCPUs (AMD EPYC).", "r²SCAN single point with density of states (11 atoms, 112 k-points, 896-point k-mesh for the density of states): 33 s on 4 vCPUs (AMD EPYC).", "r²SCAN+SOC single point with density of states (11 atoms, 112 k-points, 896-point k-mesh for the density of states): 38 s on 16 vCPUs (AMD EPYC).", "Together these used 29 vCPU-minutes."]}}